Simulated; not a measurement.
{"material": "amorphous Si₀.₆Sc₀.₄O₁.₈ on 4H-SiC", "family": "amorphous insulators on GaN and silicon carbide", "design": {"channel": "4H-SiC", "host": "Si", "guest": "Sc", "share": 0.4, "nitrogen": 0}, "what": "one periodic stack of amorphous Si₀.₆Sc₀.₄O₁.₈ and 4H-SiC(0001), with two interfaces", "formula": "Sc14C120H24O75Si141", "method": "Quenched from the melt with the learned potential PET-MAD, and partly relaxed in r²SCAN with the channel's inner planes held. The barriers use this stack's line-up, HSE06 edges for the channel, and dielectric-dependent PBE0 edges for the vibrating glass. The channel is two mirrored halves, whose backs are capped with hydrogen and face each other across a gap.", "check_against_measurements": {"summary": "Barriers for holes were compared with 18 photoemission values from three groups, mostly of simple oxides on GaN. A change of insulator within one group's values was 0.63 eV off, against 1.03 eV for predicting no change, but among the metal oxides alone it was hardly better than predicting no change. Barriers for electrons failed the same check (1.6 eV off, no better than no change), and oxynitrides, the interface's own dipole and the other properties are unchecked.", "properties": {"barrier for holes": {"bar": "missed, with an error in a change of 0.63 eV, where 0.5 was allowed and predicting no change gives 1.03", "least_change_taken_as_resolved": "0.65 eV"}}, "failed": {"barrier for electrons": "an error in a change of 1.63 eV, against a bar of 0.50 and 1.60 for predicting no change"}}, "caveats": ["The hybrid's gaps of these glasses can miss those of real films by about 2 eV either way. Silica's is 9.9 eV against a measured 8.9 (Afanas'ev and Stesmans, 2000), and MgO's barriers on GaN are 2.3 eV for holes and 0.1 for electrons, against a measured 1.2 and 2.8 (Supardan and colleagues, 2019)."], "caution": "Some of these results are doubtful; see the notes after them.", "against_photoemission": "This very pair wasn't compared. In the check's SiO₂ on 4H-SiC, the insulator's conduction edge over the channel's valence edge is 0.13 eV above one group's measured value, and the barrier for holes is 0.88 eV above one group's measured value. This design may miss by another amount.", "quench_ps": 13.8, "barriers_ev": {"electrons": 1.687, "holes": 3.029}, "r2scan_gap_at_one_k_point_ev": 3.04, "largest_force_left_ev_angstrom": 0.035, "structure_from_learned_potential": {"lattice_angstrom": [[9.228, 5.328, 0.0], [-9.228, 5.328, 0.0], [0.0, 0.0, 44.274]], "sites_fractional": [["Si", 0.9968, 0.5041, 0.6187], ["Si", 0.1692, 0.8356, 0.6201], ["Si", 0.9962, 0.0071, 0.6206], ["Si", 0.1591, 0.3313, 0.6186], ["Si", 0.3277, 0.6634, 0.619], ["Si", 0.3332, 0.1739, 0.6183], ["Si", 0.4979, 0.503, 0.6169], ["Si", 0.6631, 0.8348, 0.6199], ["Si", 0.4938, 0.9993, 0.6209], ["Si", 0.6617, 0.3366, 0.6193], ["Si", 0.829, 0.6712, 0.6202], ["Si", 0.8304, 0.1689, 0.6181], ["C", 0.1641, 0.6697, 0.6044], ["C", 0.3308, 0.0032, 0.6058], ["C", 0.1637, 0.1676, 0.605], ["C", 0.3283, 0.4978, 0.6045], ["C", 0.4958, 0.8342, 0.6059], ["C", 0.4987, 0.3359, 0.6031], ["C", 0.6651, 0.67, 0.6045], ["C", 0.8302, 0.0013, 0.6045], ["C", 0.6613, 0.1675, 0.6064], ["C", 0.8293, 0.5031, 0.6056], ["C", 0.0006, 0.8382, 0.6074], ["C", 0.9966, 0.3371, 0.6041], ["Si", 0.1662, 0.6674, 0.5621], ["Si", 0.3328, 0.0001, 0.5625], ["Si", 0.166, 0.1666, 0.5622], ["Si", 0.3321, 0.4993, 0.562], ["Si", 0.4994, 0.8338, 0.5628], ["Si", 0.5, 0.3337, 0.5614], ["Si", 0.6668, 0.6674, 0.5621], ["Si", 0.8329, 0.9999, 0.5622], ["Si", 0.6653, 0.1664, 0.5627], ["Si", 0.8323, 0.5005, 0.5625], ["Si", 0.0004, 0.8345, 0.5631], ["Si", 0.9997, 0.3342, 0.5619], ["C", 0.1667, 0.5, 0.548], ["C", 0.3333, 0.8333, 0.548], ["C", 0.1667, 1.0, 0.548], ["C", 0.3333, 0.3333, 0.548], ["C", 0.5, 0.6667, 0.548], ["C", 0.5, 0.1667, 0.548], ["C", 0.6667, 0.5, 0.548], ["C", 0.8333, 0.8333, 0.548], ["C", 0.6667, 1.0, 0.548], ["C", 0.8333, 0.3333, 0.548], ["C", 0.0, 0.6667, 0.548], ["C", 0.0, 0.1667, 0.548], ["Si", 0.1667, 0.5, 0.5052], ["Si", 0.3333, 0.8333, 0.5052], ["Si", 0.1667, 1.0, 0.5052], ["Si", 0.3333, 0.3333, 0.5052], ["Si", 0.5, 0.6667, 0.5052], ["Si", 0.5, 0.1667, 0.5052], ["Si", 0.6667, 0.5, 0.5052], ["Si", 0.8333, 0.8333, 0.5052], ["Si", 0.6667, 1.0, 0.5052], ["Si", 0.8333, 0.3333, 0.5052], ["Si", 0.0, 0.6667, 0.5052], ["Si", 0.0, 0.1667, 0.5052], ["C", 0.1667, 0.6667, 0.491], ["C", 0.3333, 0.0, 0.491], ["C", 0.1667, 0.1667, 0.491], ["C", 0.3333, 0.5, 0.491], ["C", 0.5, 0.8333, 0.491], ["C", 0.5, 0.3333, 0.491], ["C", 0.6667, 0.6667, 0.491], ["C", 0.8333, 0.0, 0.491], ["C", 0.6667, 0.1667, 0.491], ["C", 0.8333, 0.5, 0.491], ["C", 0.0, 0.8333, 0.491], ["C", 0.0, 0.3333, 0.491], ["Si", 0.1667, 0.6667, 0.4483], ["Si", 0.3333, 0.0, 0.4483], ["Si", 0.1667, 0.1667, 0.4483], ["Si", 0.3333, 0.5, 0.4483], ["Si", 0.5, 0.8333, 0.4483], ["Si", 0.5, 0.3333, 0.4483], ["Si", 0.6667, 0.6667, 0.4483], ["Si", 0.8333, 0.0, 0.4483], ["Si", 0.6667, 0.1667, 0.4483], ["Si", 0.8333, 0.5, 0.4483], ["Si", 0.0, 0.8333, 0.4483], ["Si", 0.0, 0.3333, 0.4483], ["C", 1.0, 0.5, 0.4343], ["C", 0.1667, 0.8333, 0.4343], ["C", 0.0, 0.0, 0.4343], ["C", 0.1667, 0.3333, 0.4343], ["C", 0.3333, 0.6667, 0.4343], ["C", 0.3333, 0.1667, 0.4343], ["C", 0.5, 0.5, 0.4343], ["C", 0.6667, 0.8333, 0.4343], ["C", 0.5, 1.0, 0.4343], ["C", 0.6667, 0.3333, 0.4343], ["C", 0.8333, 0.6667, 0.4343], ["C", 0.8333, 0.1667, 0.4343], ["Si", 1.0, 0.5, 0.3915], ["Si", 0.1667, 0.8333, 0.3915], ["Si", 0.0, 0.0, 0.3915], ["Si", 0.1667, 0.3333, 0.3915], ["Si", 0.3333, 0.6667, 0.3915], ["Si", 0.3333, 0.1667, 0.3915], ["Si", 0.5, 0.5, 0.3915], ["Si", 0.6667, 0.8333, 0.3915], ["Si", 0.5, 1.0, 0.3915], ["Si", 0.6667, 0.3333, 0.3915], ["Si", 0.8333, 0.6667, 0.3915], ["Si", 0.8333, 0.1667, 0.3915], ["C", 0.1667, 0.6667, 0.3772], ["C", 0.3333, 0.0, 0.3772], ["C", 0.1667, 0.1667, 0.3772], ["C", 0.3333, 0.5, 0.3772], ["C", 0.5, 0.8333, 0.3772], ["C", 0.5, 0.3333, 0.3772], ["C", 0.6667, 0.6667, 0.3772], ["C", 0.8333, 0.0, 0.3772], ["C", 0.6667, 0.1667, 0.3772], ["C", 0.8333, 0.5, 0.3772], ["C", 0.0, 0.8333, 0.3772], ["C", 0.0, 0.3333, 0.3772], ["H", 0.1667, 0.6667, 0.3531], ["H", 0.3333, 0.0, 0.3531], ["H", 0.1667, 0.1667, 0.3531], ["H", 0.3333, 0.5, 0.3531], ["H", 0.5, 0.8333, 0.3531], ["H", 0.5, 0.3333, 0.3531], ["H", 0.6667, 0.6667, 0.3531], ["H", 0.8333, 0.0, 0.3531], ["H", 0.6667, 0.1667, 0.3531], ["H", 0.8333, 0.5, 0.3531], ["H", 0.0, 0.8333, 0.3531], ["H", 0.0, 0.3333, 0.3531], ["Si", 0.0036, 0.5017, 0.9988], ["Si", 0.1674, 0.8355, 0.9995], ["Si", 0.006, 0.0037, 0.0004], ["Si", 0.1713, 0.3352, 0.0023], ["Si", 0.3343, 0.6669, 0.0019], ["Si", 0.3355, 0.1697, 0.001], ["Si", 0.5072, 0.5008, 0.9975], ["Si", 0.6636, 0.8311, 0.0001], ["Si", 0.5, 0.9955, 0.0017], ["Si", 0.6662, 0.33, 0.9995], ["Si", 0.8354, 0.6664, 0.9988], ["Si", 0.8366, 0.1635, 0.9973], ["C", 0.167, 0.6681, 0.0141], ["C", 0.3353, 0.0018, 0.0139], ["C", 0.17, 0.1677, 0.016], ["C", 0.3389, 0.5017, 0.0139], ["C", 0.5005, 0.8325, 0.0161], ["C", 0.5022, 0.3335, 0.0141], ["C", 0.669, 0.6675, 0.0135], ["C", 0.8347, 0.9987, 0.0128], ["C", 0.6697, 0.1643, 0.0128], ["C", 0.8344, 0.4981, 0.0132], ["C", 0.001, 0.8342, 0.0136], ["C", 0.0001, 0.3324, 0.013], ["Si", 0.1661, 0.6669, 0.0568], ["Si", 0.3335, 0.0003, 0.0569], ["Si", 0.1674, 0.1667, 0.0577], ["Si", 0.3352, 0.5004, 0.0568], ["Si", 0.5002, 0.8331, 0.0578], ["Si", 0.5004, 0.3338, 0.0567], ["Si", 0.6669, 0.6667, 0.0563], ["Si", 0.8335, 0.9998, 0.0563], ["Si", 0.6679, 0.1666, 0.0564], ["Si", 0.8335, 0.4996, 0.0563], ["Si", 0.9998, 0.8332, 0.0565], ["Si", 0.9992, 0.3329, 0.0564], ["C", 0.1667, 0.5, 0.071], ["C", 0.3333, 0.8333, 0.071], ["C", 0.1667, 1.0, 0.071], ["C", 0.3333, 0.3333, 0.071], ["C", 0.5, 0.6667, 0.071], ["C", 0.5, 0.1667, 0.071], ["C", 0.6667, 0.5, 0.071], ["C", 0.8333, 0.8333, 0.071], ["C", 0.6667, 1.0, 0.071], ["C", 0.8333, 0.3333, 0.071], ["C", 0.0, 0.6667, 0.071], ["C", 0.0, 0.1667, 0.071], ["Si", 0.1667, 0.5, 0.1137], ["Si", 0.3333, 0.8333, 0.1137], ["Si", 0.1667, 1.0, 0.1137], ["Si", 0.3333, 0.3333, 0.1137], ["Si", 0.5, 0.6667, 0.1137], ["Si", 0.5, 0.1667, 0.1137], ["Si", 0.6667, 0.5, 0.1137], ["Si", 0.8333, 0.8333, 0.1137], ["Si", 0.6667, 1.0, 0.1137], ["Si", 0.8333, 0.3333, 0.1137], ["Si", 0.0, 0.6667, 0.1137], ["Si", 0.0, 0.1667, 0.1137], ["C", 0.1667, 0.6667, 0.128], ["C", 0.3333, 0.0, 0.128], ["C", 0.1667, 0.1667, 0.128], ["C", 0.3333, 0.5, 0.128], ["C", 0.5, 0.8333, 0.128], ["C", 0.5, 0.3333, 0.128], ["C", 0.6667, 0.6667, 0.128], ["C", 0.8333, 0.0, 0.128], ["C", 0.6667, 0.1667, 0.128], ["C", 0.8333, 0.5, 0.128], ["C", 0.0, 0.8333, 0.128], ["C", 0.0, 0.3333, 0.128], ["Si", 0.1667, 0.6667, 0.1706], ["Si", 0.3333, 0.0, 0.1706], ["Si", 0.1667, 0.1667, 0.1706], ["Si", 0.3333, 0.5, 0.1706], ["Si", 0.5, 0.8333, 0.1706], ["Si", 0.5, 0.3333, 0.1706], ["Si", 0.6667, 0.6667, 0.1706], ["Si", 0.8333, 0.0, 0.1706], ["Si", 0.6667, 0.1667, 0.1706], ["Si", 0.8333, 0.5, 0.1706], ["Si", 0.0, 0.8333, 0.1706], ["Si", 0.0, 0.3333, 0.1706], ["C", 1.0, 0.5, 0.1847], ["C", 0.1667, 0.8333, 0.1847], ["C", 0.0, 0.0, 0.1847], ["C", 0.1667, 0.3333, 0.1847], ["C", 0.3333, 0.6667, 0.1847], ["C", 0.3333, 0.1667, 0.1847], ["C", 0.5, 0.5, 0.1847], ["C", 0.6667, 0.8333, 0.1847], ["C", 0.5, 1.0, 0.1847], ["C", 0.6667, 0.3333, 0.1847], ["C", 0.8333, 0.6667, 0.1847], ["C", 0.8333, 0.1667, 0.1847], ["Si", 1.0, 0.5, 0.2275], ["Si", 0.1667, 0.8333, 0.2275], ["Si", 0.0, 0.0, 0.2275], ["Si", 0.1667, 0.3333, 0.2275], ["Si", 0.3333, 0.6667, 0.2275], ["Si", 0.3333, 0.1667, 0.2275], ["Si", 0.5, 0.5, 0.2275], ["Si", 0.6667, 0.8333, 0.2275], ["Si", 0.5, 1.0, 0.2275], ["Si", 0.6667, 0.3333, 0.2275], ["Si", 0.8333, 0.6667, 0.2275], ["Si", 0.8333, 0.1667, 0.2275], ["C", 0.1667, 0.6667, 0.2417], ["C", 0.3333, 0.0, 0.2417], ["C", 0.1667, 0.1667, 0.2417], ["C", 0.3333, 0.5, 0.2417], ["C", 0.5, 0.8333, 0.2417], ["C", 0.5, 0.3333, 0.2417], ["C", 0.6667, 0.6667, 0.2417], ["C", 0.8333, 0.0, 0.2417], ["C", 0.6667, 0.1667, 0.2417], ["C", 0.8333, 0.5, 0.2417], ["C", 0.0, 0.8333, 0.2417], ["C", 0.0, 0.3333, 0.2417], ["H", 0.1667, 0.6667, 0.2659], ["H", 0.3333, 0.0, 0.2659], ["H", 0.1667, 0.1667, 0.2659], ["H", 0.3333, 0.5, 0.2659], ["H", 0.5, 0.8333, 0.2659], ["H", 0.5, 0.3333, 0.2659], ["H", 0.6667, 0.6667, 0.2659], ["H", 0.8333, 0.0, 0.2659], ["H", 0.6667, 0.1667, 0.2659], ["H", 0.8333, 0.5, 0.2659], ["H", 0.0, 0.8333, 0.2659], ["H", 0.0, 0.3333, 0.2659], ["O", 0.6124, 0.4072, 0.7855], ["O", 0.4913, 0.9728, 0.964], ["Sc", 0.7111, 0.847, 0.7689], ["Si", 0.341, 0.9078, 0.6829], ["O", 0.6361, 0.7886, 0.727], ["Sc", 0.3367, 0.7101, 0.8043], ["O", 0.1802, 0.3243, 0.9657], ["Si", 0.0715, 0.5712, 0.749], ["O", 0.993, 0.4311, 0.8475], ["O", 0.4189, 0.2239, 0.8608], ["O", 0.4143, 0.1618, 0.753], ["Si", 0.3575, 0.3779, 0.7233], ["O", 0.3023, 0.0112, 0.7037], ["O", 0.84, 0.1736, 0.6545], ["O", 0.6646, 0.1816, 0.7721], ["O", 0.1409, 0.4619, 0.914], ["O", 0.1286, 0.3103, 0.6555], ["O", 0.4997, 0.4904, 0.6537], ["O", 0.6499, 0.3153, 0.9624], ["Si", 0.6374, 0.6641, 0.8637], ["O", 0.3205, 0.2775, 0.8113], ["O", 0.437, 0.8802, 0.8316], ["O", 0.322, 0.989, 0.915], ["O", 0.9988, 0.518, 0.6557], ["O", 0.2107, 0.9993, 0.8356], ["Sc", 0.7792, 0.8396, 0.6911], ["O", 0.8306, 0.9605, 0.9155], ["Sc", 0.4484, 0.4755, 0.798], ["Sc", 0.5343, 0.92, 0.8762], ["Si", 0.9034, 0.8793, 0.8972], ["O", 0.1384, 0.7006, 0.9156], ["O", 0.1548, 0.3224, 0.8642], ["O", 0.6462, 0.6247, 0.8272], ["Sc", 0.4176, 0.6861, 0.7328], ["O", 0.8363, 0.6847, 0.6574], ["O", 0.9716, 0.9589, 0.8652], ["O", 0.7063, 0.4232, 0.8512], ["Si", 0.1773, 0.1841, 0.9507], ["Si", 0.344, 0.1593, 0.8286], ["O", 0.531, 0.4985, 0.9614], ["O", 0.3154, 0.4923, 0.7083], ["O", 0.4668, 0.143, 0.8086], ["Si", 0.1057, 0.383, 0.8351], ["O", 0.9208, 0.7663, 0.715], ["Sc", 0.9884, 0.6747, 0.6818], ["Sc", 0.5084, 0.1393, 0.9318], ["O", 0.4134, 0.4608, 0.7551], ["O", 0.3058, 0.6398, 0.6546], ["Si", 0.4837, 0.8188, 0.949], ["O", 0.4695, 0.9915, 0.658], ["Sc", 0.796, 0.5826, 0.811], ["Si", 0.0346, 0.9201, 0.8351], ["Si", 0.5596, 0.3685, 0.872], ["O", 0.4867, 0.3701, 0.7043], ["Si", 0.2658, 0.0768, 0.7333], ["Si", 0.9634, 0.1647, 0.6756], ["Sc", 0.8183, 0.3324, 0.8735], ["O", 0.6329, 0.8314, 0.9634], ["Si", 0.9725, 0.7899, 0.7503], ["O", 0.0313, 0.8748, 0.9155], ["Sc", 0.6924, 0.4995, 0.9372], ["O", 0.3211, 0.1742, 0.9626], ["O", 0.9263, 0.2223, 0.9008], ["O", 0.0758, 0.5958, 0.7124], ["O", 0.666, 0.8301, 0.6561], ["O", 0.9013, 0.0757, 0.7626], ["O", 0.0066, 0.0029, 0.8078], ["O", 0.1275, 0.9448, 0.7512], ["O", 0.0196, 0.5083, 0.9623], ["O", 0.6386, 0.3419, 0.6566], ["O", 0.9933, 0.6573, 0.764], ["Sc", 0.8765, 0.2128, 0.7367], ["O", 0.3702, 0.8078, 0.7054], ["O", 0.6584, 0.0867, 0.9144], ["O", 0.882, 0.4633, 0.9114], ["O", 0.6738, 0.1296, 0.856], ["O", 0.8369, 0.7602, 0.7724], ["O", 0.7735, 0.713, 0.8885], ["O", 0.2375, 0.6548, 0.7621], ["O", 0.5957, 0.7861, 0.8636], ["O", 0.1696, 0.85, 0.9633], ["O", 0.5255, 0.5008, 0.8768], ["O", 0.7532, 0.9893, 0.8077], ["O", 0.3539, 0.2022, 0.6553], ["Si", 0.8103, 0.0979, 0.9246], ["Si", 0.0436, 0.533, 0.9258], ["O", 0.8605, 0.0458, 0.7026], ["O", 0.0368, 0.0373, 0.9638], ["O", 0.1849, 0.8314, 0.6595], ["O", 0.8412, 0.1525, 0.9598], ["O", 0.2578, 0.5088, 0.8196], ["Si", 0.5479, 0.2358, 0.7769], ["Sc", 0.611, 0.0598, 0.8155], ["Sc", 0.1574, 0.4936, 0.682], ["O", 0.1662, 0.2127, 0.9153], ["O", 0.9617, 0.7485, 0.8297], ["O", 0.9886, 0.0302, 0.6578], ["O", 0.3457, 0.6832, 0.9652], ["O", 0.0083, 0.2986, 0.7013], ["Si", 0.1057, 0.3102, 0.8989], ["O", 0.9771, 0.4028, 0.7568], ["O", 0.8361, 0.6565, 0.9624], ["O", 0.0119, 0.2516, 0.8115], ["Si", 0.9254, 0.0897, 0.7991], ["Si", 0.1677, 0.8573, 0.9264], ["Si", 0.496, 0.3488, 0.6685], ["O", 0.5908, 0.3241, 0.9051], ["O", 0.2301, 0.2064, 0.7252], ["O", 0.4631, 0.8087, 0.9141], ["O", 0.5004, 0.7224, 0.7813]]}, "structure_after_r2scan": {"lattice_angstrom": [[9.228, 5.328, 0.0], [-9.228, 5.328, 0.0], [0.0, 0.0, 44.274]], "sites_fractional": [["Si", 0.9981, 0.5021, 0.6188], ["Si", 0.17, 0.835, 0.6198], ["Si", 0.9969, 0.006, 0.6203], ["Si", 0.1603, 0.3305, 0.6184], ["Si", 0.3289, 0.6626, 0.6194], ["Si", 0.334, 0.1735, 0.6184], ["Si", 0.4984, 0.5022, 0.6171], ["Si", 0.6644, 0.8343, 0.6197], ["Si", 0.495, 0.9991, 0.6205], ["Si", 0.6623, 0.3361, 0.6195], ["Si", 0.8306, 0.6702, 0.6203], ["Si", 0.8312, 0.168, 0.6182], ["C", 0.1651, 0.6688, 0.6047], ["C", 0.3317, 0.003, 0.6058], ["C", 0.1646, 0.1667, 0.6049], ["C", 0.3294, 0.4976, 0.6046], ["C", 0.4966, 0.8336, 0.606], ["C", 0.4994, 0.3356, 0.6032], ["C", 0.666, 0.669, 0.6047], ["C", 0.8309, 0.0009, 0.6044], ["C", 0.6624, 0.1673, 0.6066], ["C", 0.8305, 0.5021, 0.6059], ["C", 0.0013, 0.8375, 0.6074], ["C", 0.9973, 0.3358, 0.6041], ["Si", 0.1665, 0.6672, 0.5622], ["Si", 0.3328, 0.0001, 0.5625], ["Si", 0.1662, 0.1664, 0.5622], ["Si", 0.3323, 0.4992, 0.562], ["Si", 0.4994, 0.8334, 0.5628], ["Si", 0.5001, 0.3336, 0.5615], ["Si", 0.6669, 0.6671, 0.5622], ["Si", 0.8329, 0.9999, 0.5622], ["Si", 0.6656, 0.1665, 0.5628], ["Si", 0.8324, 0.5002, 0.5626], ["Si", 0.0005, 0.8343, 0.563], ["Si", 0.9997, 0.334, 0.5619], ["C", 0.1667, 0.5, 0.548], ["C", 0.3333, 0.8333, 0.548], ["C", 0.1667, 1.0, 0.548], ["C", 0.3333, 0.3333, 0.548], ["C", 0.5, 0.6667, 0.548], ["C", 0.5, 0.1667, 0.548], ["C", 0.6667, 0.5, 0.548], ["C", 0.8333, 0.8333, 0.548], ["C", 0.6667, 1.0, 0.548], ["C", 0.8333, 0.3333, 0.548], ["C", 0.0, 0.6667, 0.548], ["C", 0.0, 0.1667, 0.548], ["Si", 0.1667, 0.5, 0.5052], ["Si", 0.3333, 0.8333, 0.5052], ["Si", 0.1667, 1.0, 0.5052], ["Si", 0.3333, 0.3333, 0.5052], ["Si", 0.5, 0.6667, 0.5052], ["Si", 0.5, 0.1667, 0.5052], ["Si", 0.6667, 0.5, 0.5052], ["Si", 0.8333, 0.8333, 0.5052], ["Si", 0.6667, 1.0, 0.5052], ["Si", 0.8333, 0.3333, 0.5052], ["Si", 0.0, 0.6667, 0.5052], ["Si", 0.0, 0.1667, 0.5052], ["C", 0.1667, 0.6667, 0.491], ["C", 0.3333, 0.0, 0.491], ["C", 0.1667, 0.1667, 0.491], ["C", 0.3333, 0.5, 0.491], ["C", 0.5, 0.8333, 0.491], ["C", 0.5, 0.3333, 0.491], ["C", 0.6667, 0.6667, 0.491], ["C", 0.8333, 0.0, 0.491], ["C", 0.6667, 0.1667, 0.491], ["C", 0.8333, 0.5, 0.491], ["C", 0.0, 0.8333, 0.491], ["C", 0.0, 0.3333, 0.491], ["Si", 0.1667, 0.6667, 0.4483], ["Si", 0.3333, 0.0, 0.4483], ["Si", 0.1667, 0.1667, 0.4483], ["Si", 0.3333, 0.5, 0.4483], ["Si", 0.5, 0.8333, 0.4483], ["Si", 0.5, 0.3333, 0.4483], ["Si", 0.6667, 0.6667, 0.4483], ["Si", 0.8333, 0.0, 0.4483], ["Si", 0.6667, 0.1667, 0.4483], ["Si", 0.8333, 0.5, 0.4483], ["Si", 0.0, 0.8333, 0.4483], ["Si", 0.0, 0.3333, 0.4483], ["C", 1.0, 0.5, 0.4343], ["C", 0.1667, 0.8333, 0.4343], ["C", 0.0, 0.0, 0.4343], ["C", 0.1667, 0.3333, 0.4343], ["C", 0.3333, 0.6667, 0.4343], ["C", 0.3333, 0.1667, 0.4343], ["C", 0.5, 0.5, 0.4343], ["C", 0.6667, 0.8333, 0.4343], ["C", 0.5, 1.0, 0.4343], ["C", 0.6667, 0.3333, 0.4343], ["C", 0.8333, 0.6667, 0.4343], ["C", 0.8333, 0.1667, 0.4343], ["Si", 1.0, 0.5, 0.3915], ["Si", 0.1667, 0.8333, 0.3915], ["Si", 0.0, 0.0, 0.3915], ["Si", 0.1667, 0.3333, 0.3915], ["Si", 0.3333, 0.6667, 0.3915], ["Si", 0.3333, 0.1667, 0.3915], ["Si", 0.5, 0.5, 0.3915], ["Si", 0.6667, 0.8333, 0.3915], ["Si", 0.5, 1.0, 0.3915], ["Si", 0.6667, 0.3333, 0.3915], ["Si", 0.8333, 0.6667, 0.3915], ["Si", 0.8333, 0.1667, 0.3915], ["C", 0.1667, 0.6667, 0.3772], ["C", 0.3333, 0.0, 0.3772], ["C", 0.1667, 0.1667, 0.3772], ["C", 0.3333, 0.5, 0.3772], ["C", 0.5, 0.8333, 0.3772], ["C", 0.5, 0.3333, 0.3772], ["C", 0.6667, 0.6667, 0.3772], ["C", 0.8333, 0.0, 0.3772], ["C", 0.6667, 0.1667, 0.3772], ["C", 0.8333, 0.5, 0.3772], ["C", 0.0, 0.8333, 0.3772], ["C", 0.0, 0.3333, 0.3772], ["H", 0.1667, 0.6667, 0.3531], ["H", 0.3333, 0.0, 0.3531], ["H", 0.1667, 0.1667, 0.3531], ["H", 0.3333, 0.5, 0.3531], ["H", 0.5, 0.8333, 0.3531], ["H", 0.5, 0.3333, 0.3531], ["H", 0.6667, 0.6667, 0.3531], ["H", 0.8333, 0.0, 0.3531], ["H", 0.6667, 0.1667, 0.3531], ["H", 0.8333, 0.5, 0.3531], ["H", 0.0, 0.8333, 0.3531], ["H", 0.0, 0.3333, 0.3531], ["Si", 0.0036, 0.4992, 0.998], ["Si", 0.167, 0.8329, 0.9995], ["Si", 0.0059, 0.0014, 0.0003], ["Si", 0.1707, 0.3331, 0.002], ["Si", 0.334, 0.6654, 0.0016], ["Si", 0.3357, 0.1675, 0.0014], ["Si", 0.5049, 0.4989, 0.9985], ["Si", 0.664, 0.8293, 0.0002], ["Si", 0.5002, 0.9938, 0.0014], ["Si", 0.6657, 0.3278, 0.9995], ["Si", 0.8345, 0.6639, 0.9986], ["Si", 0.837, 0.1609, 0.9967], ["C", 0.1665, 0.6657, 0.0138], ["C", 0.3354, 0.9995, 0.0137], ["C", 0.1696, 0.166, 0.016], ["C", 0.3373, 0.5, 0.014], ["C", 0.5005, 0.8309, 0.016], ["C", 0.5021, 0.332, 0.0144], ["C", 0.6688, 0.6659, 0.0136], ["C", 0.8349, 0.9969, 0.0126], ["C", 0.6701, 0.1625, 0.0125], ["C", 0.8348, 0.4962, 0.0129], ["C", 0.0007, 0.8321, 0.0134], ["C", 0.9999, 0.3304, 0.0126], ["Si", 0.166, 0.6663, 0.0566], ["Si", 0.3336, 0.9999, 0.0568], ["Si", 0.1673, 0.1664, 0.0577], ["Si", 0.3347, 0.5002, 0.0568], ["Si", 0.5001, 0.8328, 0.0576], ["Si", 0.5003, 0.3335, 0.0568], ["Si", 0.6669, 0.6665, 0.0564], ["Si", 0.8335, 0.9995, 0.0562], ["Si", 0.668, 0.1661, 0.0562], ["Si", 0.8337, 0.4992, 0.056], ["Si", 0.9996, 0.8328, 0.0564], ["Si", 0.9989, 0.3324, 0.0561], ["C", 0.1667, 0.5, 0.071], ["C", 0.3333, 0.8333, 0.071], ["C", 0.1667, 1.0, 0.071], ["C", 0.3333, 0.3333, 0.071], ["C", 0.5, 0.6667, 0.071], ["C", 0.5, 0.1667, 0.071], ["C", 0.6667, 0.5, 0.071], ["C", 0.8333, 0.8333, 0.071], ["C", 0.6667, 1.0, 0.071], ["C", 0.8333, 0.3333, 0.071], ["C", 0.0, 0.6667, 0.071], ["C", 0.0, 0.1667, 0.071], ["Si", 0.1667, 0.5, 0.1137], ["Si", 0.3333, 0.8333, 0.1137], ["Si", 0.1667, 1.0, 0.1137], ["Si", 0.3333, 0.3333, 0.1137], ["Si", 0.5, 0.6667, 0.1137], ["Si", 0.5, 0.1667, 0.1137], ["Si", 0.6667, 0.5, 0.1137], ["Si", 0.8333, 0.8333, 0.1137], ["Si", 0.6667, 1.0, 0.1137], ["Si", 0.8333, 0.3333, 0.1137], ["Si", 0.0, 0.6667, 0.1137], ["Si", 0.0, 0.1667, 0.1137], ["C", 0.1667, 0.6667, 0.128], ["C", 0.3333, 0.0, 0.128], ["C", 0.1667, 0.1667, 0.128], ["C", 0.3333, 0.5, 0.128], ["C", 0.5, 0.8333, 0.128], ["C", 0.5, 0.3333, 0.128], ["C", 0.6667, 0.6667, 0.128], ["C", 0.8333, 0.0, 0.128], ["C", 0.6667, 0.1667, 0.128], ["C", 0.8333, 0.5, 0.128], ["C", 0.0, 0.8333, 0.128], ["C", 0.0, 0.3333, 0.128], ["Si", 0.1667, 0.6667, 0.1706], ["Si", 0.3333, 0.0, 0.1706], ["Si", 0.1667, 0.1667, 0.1706], ["Si", 0.3333, 0.5, 0.1706], ["Si", 0.5, 0.8333, 0.1706], ["Si", 0.5, 0.3333, 0.1706], ["Si", 0.6667, 0.6667, 0.1706], ["Si", 0.8333, 0.0, 0.1706], ["Si", 0.6667, 0.1667, 0.1706], ["Si", 0.8333, 0.5, 0.1706], ["Si", 0.0, 0.8333, 0.1706], ["Si", 0.0, 0.3333, 0.1706], ["C", 1.0, 0.5, 0.1847], ["C", 0.1667, 0.8333, 0.1847], ["C", 0.0, 0.0, 0.1847], ["C", 0.1667, 0.3333, 0.1847], ["C", 0.3333, 0.6667, 0.1847], ["C", 0.3333, 0.1667, 0.1847], ["C", 0.5, 0.5, 0.1847], ["C", 0.6667, 0.8333, 0.1847], ["C", 0.5, 1.0, 0.1847], ["C", 0.6667, 0.3333, 0.1847], ["C", 0.8333, 0.6667, 0.1847], ["C", 0.8333, 0.1667, 0.1847], ["Si", 1.0, 0.5, 0.2275], ["Si", 0.1667, 0.8333, 0.2275], ["Si", 0.0, 0.0, 0.2275], ["Si", 0.1667, 0.3333, 0.2275], ["Si", 0.3333, 0.6667, 0.2275], ["Si", 0.3333, 0.1667, 0.2275], ["Si", 0.5, 0.5, 0.2275], ["Si", 0.6667, 0.8333, 0.2275], ["Si", 0.5, 1.0, 0.2275], ["Si", 0.6667, 0.3333, 0.2275], ["Si", 0.8333, 0.6667, 0.2275], ["Si", 0.8333, 0.1667, 0.2275], ["C", 0.1667, 0.6667, 0.2417], ["C", 0.3333, 0.0, 0.2417], ["C", 0.1667, 0.1667, 0.2417], ["C", 0.3333, 0.5, 0.2417], ["C", 0.5, 0.8333, 0.2417], ["C", 0.5, 0.3333, 0.2417], ["C", 0.6667, 0.6667, 0.2417], ["C", 0.8333, 0.0, 0.2417], ["C", 0.6667, 0.1667, 0.2417], ["C", 0.8333, 0.5, 0.2417], ["C", 0.0, 0.8333, 0.2417], ["C", 0.0, 0.3333, 0.2417], ["H", 0.1667, 0.6667, 0.2659], ["H", 0.3333, 0.0, 0.2659], ["H", 0.1667, 0.1667, 0.2659], ["H", 0.3333, 0.5, 0.2659], ["H", 0.5, 0.8333, 0.2659], ["H", 0.5, 0.3333, 0.2659], ["H", 0.6667, 0.6667, 0.2659], ["H", 0.8333, 0.0, 0.2659], ["H", 0.6667, 0.1667, 0.2659], ["H", 0.8333, 0.5, 0.2659], ["H", 0.0, 0.8333, 0.2659], ["H", 0.0, 0.3333, 0.2659], ["O", 0.6297, 0.3876, 0.7854], ["O", 0.4949, 0.9707, 0.9635], ["Sc", 0.7268, 0.8509, 0.7663], ["Si", 0.3424, 0.912, 0.6822], ["O", 0.6449, 0.7793, 0.7254], ["Sc", 0.3497, 0.7044, 0.8046], ["O", 0.1811, 0.3198, 0.9655], ["Si", 0.0791, 0.5635, 0.7493], ["O", 0.0173, 0.4266, 0.8434], ["O", 0.4405, 0.2019, 0.8602], ["O", 0.432, 0.1493, 0.7523], ["Si", 0.3712, 0.3842, 0.7263], ["O", 0.3047, 0.0169, 0.7026], ["O", 0.8414, 0.1712, 0.6547], ["O", 0.681, 0.1627, 0.7699], ["O", 0.152, 0.4564, 0.9138], ["O", 0.1314, 0.3091, 0.6554], ["O", 0.4995, 0.4898, 0.654], ["O", 0.6476, 0.3127, 0.9625], ["Si", 0.6456, 0.6511, 0.8602], ["O", 0.3325, 0.2464, 0.8109], ["O", 0.4433, 0.8671, 0.8332], ["O", 0.3227, 0.9836, 0.9156], ["O", 0.0027, 0.513, 0.6559], ["O", 0.2257, 0.9756, 0.8365], ["Sc", 0.7878, 0.8361, 0.6893], ["O", 0.8309, 0.9507, 0.9132], ["Sc", 0.4591, 0.4456, 0.8008], ["Sc", 0.5506, 0.9123, 0.8755], ["Si", 0.9058, 0.868, 0.8957], ["O", 0.142, 0.6935, 0.9156], ["O", 0.1722, 0.3184, 0.8643], ["O", 0.6602, 0.6175, 0.8234], ["Sc", 0.4296, 0.703, 0.7325], ["O", 0.8418, 0.6842, 0.6576], ["O", 0.9816, 0.9452, 0.8638], ["O", 0.7187, 0.4086, 0.8517], ["Si", 0.1806, 0.1801, 0.951], ["Si", 0.3617, 0.1324, 0.8286], ["O", 0.5224, 0.4953, 0.9621], ["O", 0.3205, 0.4932, 0.7118], ["O", 0.4828, 0.1188, 0.8072], ["Si", 0.1309, 0.3758, 0.8336], ["O", 0.9339, 0.7656, 0.7148], ["Sc", 0.9927, 0.6671, 0.6816], ["Sc", 0.5127, 0.1343, 0.9312], ["O", 0.4377, 0.4675, 0.7579], ["O", 0.3089, 0.6387, 0.6552], ["Si", 0.4872, 0.8161, 0.9488], ["O", 0.4716, 0.9935, 0.6576], ["Sc", 0.8162, 0.586, 0.8051], ["Si", 0.0504, 0.9061, 0.8347], ["Si", 0.5714, 0.3562, 0.8712], ["O", 0.4917, 0.3722, 0.7048], ["Si", 0.2786, 0.0767, 0.7342], ["Si", 0.9634, 0.1611, 0.6757], ["Sc", 0.8398, 0.3246, 0.8695], ["O", 0.6354, 0.8284, 0.9633], ["Si", 0.9857, 0.7874, 0.7498], ["O", 0.03, 0.8632, 0.9153], ["Sc", 0.6777, 0.4941, 0.9386], ["O", 0.3233, 0.1709, 0.963], ["O", 0.9387, 0.2135, 0.8998], ["O", 0.0829, 0.5906, 0.7128], ["O", 0.6694, 0.8299, 0.6559], ["O", 0.9203, 0.068, 0.762], ["O", 0.0334, 0.9928, 0.8067], ["O", 0.1421, 0.9392, 0.7516], ["O", 0.0186, 0.5019, 0.9613], ["O", 0.6397, 0.3429, 0.6569], ["O", 0.9989, 0.6497, 0.7639], ["Sc", 0.8831, 0.2043, 0.7378], ["O", 0.3736, 0.8155, 0.7055], ["O", 0.667, 0.0849, 0.9129], ["O", 0.895, 0.4466, 0.9077], ["O", 0.6938, 0.1139, 0.8532], ["O", 0.8483, 0.756, 0.7717], ["O", 0.7765, 0.7013, 0.8862], ["O", 0.2431, 0.6453, 0.763], ["O", 0.599, 0.7694, 0.861], ["O", 0.168, 0.8435, 0.9632], ["O", 0.5281, 0.4839, 0.8703], ["O", 0.7816, 0.9798, 0.808], ["O", 0.3549, 0.2032, 0.6553], ["Si", 0.8171, 0.0927, 0.9235], ["Si", 0.0492, 0.5238, 0.9248], ["O", 0.8623, 0.0413, 0.7029], ["O", 0.0379, 0.034, 0.9636], ["O", 0.1863, 0.8297, 0.6595], ["O", 0.8436, 0.1467, 0.9589], ["O", 0.2874, 0.498, 0.8182], ["Si", 0.5651, 0.2174, 0.7762], ["Sc", 0.623, 0.0299, 0.8136], ["Sc", 0.1647, 0.4885, 0.6824], ["O", 0.1774, 0.2081, 0.9154], ["O", 0.9727, 0.7346, 0.8286], ["O", 0.9887, 0.0273, 0.6577], ["O", 0.3478, 0.682, 0.9649], ["O", 0.0113, 0.2941, 0.7015], ["Si", 0.1181, 0.3054, 0.8987], ["O", 0.9838, 0.3958, 0.7573], ["O", 0.8297, 0.6505, 0.9622], ["O", 0.0438, 0.2428, 0.81], ["Si", 0.9514, 0.0796, 0.7985], ["Si", 0.1686, 0.8493, 0.9266], ["Si", 0.4966, 0.3488, 0.6688], ["O", 0.5872, 0.3245, 0.9064], ["O", 0.2463, 0.2115, 0.7299], ["O", 0.4721, 0.8065, 0.9137], ["O", 0.5193, 0.7839, 0.7777]]}, "definitions": "The barrier for holes is the channel's valence edge less the insulator's, and that for electrons is the insulator's conduction edge less the channel's. By our own rule, the glass's valence edge passes over one filled level for every 20 anions, which in oxides usually puts it 0.2 to 0.7 eV under the highest, and with nitrogen can put it further. Its conduction edge passes over up to as many empty levels that are spread over fewer than ten atoms.", "notes_on_the_results": {"known_limit": "Against 12 measured cases on GaN and SiC, ten of this method's conduction edges were within about 0.8 eV, as often high as low. MgO's was about 3 eV too low, and that of an oxide of Al and Ti 1.5 eV too high. So a change in the barrier for electrons between insulators was no better than predicting none. "}, "run_times": ["r²SCAN and HSE06 on the channel's crystal (8 atoms): 8 s on 16 vCPUs (Intel Xeon).", "melt, quench and vibrations of the glass with PET-MAD, 6 runs (112 atoms): 978 to 3,005 s each on 4 vCPUs (AMD EPYC, Intel Xeon).", "r²SCAN relaxation of the glass in the DFT code, 6 runs (112 atoms): 117 to 459 s each on 16 vCPUs (AMD EPYC).", "levels of the glass in the DFT code, once with HSE06 and twice with dielectric-dependent PBE0, 6 runs (112 atoms): 226 to 379 s each on 16 vCPUs (AMD EPYC, Intel Xeon).", "melt and quench of the insulator on the channel with PET-MAD, 10 runs (278 atoms): 694 to 3,382 s each on 16 vCPUs (AMD EPYC, Intel Xeon).", "r²SCAN relaxation of the stack in the DFT code, 10 runs (374 atoms): 132 to 309 s each on 16 vCPUs (AMD EPYC, Intel Xeon)."]}